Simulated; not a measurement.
{"formula": "HoNbO4", "space_group": "C2/c", "property": "relaxed structure and formation energy", "method": {"name": "r²SCAN", "program": "our DFT code", "known_error": "On compounds of trivalent lanthanides with 4f in the core in our tests, it missed measured volumes by 1.5% and five formation enthalpies by 0.1 eV per atom on average. Its competing phases and elements may have used one too. Put on one zero, their energies agreed within 0.13 meV per atom in nine of ten, but about one magnetic run in fifty ended in another state."}, "notes": ["A learned potential took the relaxation's first steps, and DFT finished it. No distortion of lower symmetry was looked for, except any that an order of spins or orbitals brings, so the crystal may be unstable against one.", "The hull is built from a list of measured and predicted phases of these elements, in the same method. Most of those were relaxed by a learned potential and then loosely by DFT, which in a few left the potential's cell as it was.", "A label such as O1 counts that element's sites, in the structure's order.", "Ho is calculated as trivalent, with its 4f electrons held in the core, so their moment and levels are left out. Its PAW file is pslibrary's, regenerated with an added f projector that was set by agreement with VASP.", "The gap in r²SCAN is usually too narrow, but the 4f levels that are left out, above all Pr's and Tb's, can really lie inside a wide gap, and make the real one narrower still."], "structure": {"cell": {"a": 7.057, "b": 10.915, "c": 5.078, "beta": 131.96}, "sites": [["Ho", "4e", 0, 0.1283, 0.25], ["Nb", "4e", 0, 0.6088, 0.25], ["O", "8f", 0.162, 0.2888, 0.662], ["O", "8f", 0.2484, 0.4677, 0.2034]], "relaxed_in": "r²SCAN", "before_relaxation": {"source": "a calculated one from the Materials Project", "space_group": "C2/c", "cell": {"a": 7.075, "b": 10.948, "c": 5.1, "beta": 131.85}, "sites": [["Ho", "4e", 0, 0.1286, 0.25], ["Nb", "4e", 0, 0.6082, 0.25], ["O", "8f", 0.1636, 0.2879, 0.6624], ["O", "8f", 0.2491, 0.4683, 0.2086]]}}, "values": {"formation_energy_eV_per_atom": -3.491, "energy_above_hull_meV_per_atom": 0, "band_gap_eV": 4.14, "gap_is_direct": false, "least_direct_gap_eV": 4.31, "density_g_per_cm3": 7.35, "volume_Å3_per_atom": 12.12, "magnetic_order_without_4f_moments": "none", "dimensions_of_bonding": 3, "is_polar": false, "nearest_neighbours_Å": {"Nb–O": 1.85, "Ho–O": 2.3}, "neighbours": {"Ho": "8 O at 2.30 to 2.39 Å", "Nb": "6 O (2 at 1.85, 2 at 1.92 and 2 at 2.46 Å) [2 more O at 2.99 Å]", "O1": "1 Nb at 1.85 Å and 2 Ho at 2.30 and 2.36 Å", "O2": "2 Nb at 1.92 and 2.46 Å and 2 Ho at 2.32 and 2.39 Å"}, "shortest_distances_of_other_pairs_Å": {"Nb–Nb": 3.48, "Ho–Nb": 3.53, "Ho–Ho": 3.74}, "lowest_mixture_of_other_formulas": [{"formula": "Ho3NbO7", "space_group": "C222_1", "share_of_atoms": 0.611, "formation_energy_eV_per_atom": -3.683, "structure_is_by_analogy": true}, {"formula": "Nb2O5", "space_group": "C2/c", "share_of_atoms": 0.389, "formation_energy_eV_per_atom": -2.889, "structure_is_from": "the Materials Project"}], "energy_above_that_mixture_meV_per_atom": -117}, "measured": ["The measured optical gap is 4.93 eV, from a fit with excitons, not a Tauc plot, at room temperature, by diffuse reflectance, on a powder, taken here to be of the form with space group C2/c (Garg et al., arXiv:2401.13477, 2024). The calculation holds the 4f electrons of Ho in the core, and so leaves out their levels, which may set a measured gap.", "The measured highest Raman-active phonon that isn't an LO mode is 814 cm⁻¹, at room temperature, by Raman scattering, on a polycrystal (Garg et al., arXiv:1912.07268, 2019).", "Measured: band gap 4.9 eV (monoclinic fergusonite, powder, 300 K, diffuse reflectance).", "Measured: band gap 4.93 eV (monoclinic fergusonite, powder, UV-vis diffuse reflectance)."], "notes_on_the_results": {"notes": ["The formation energy is relative to hcp Ho (with weak ferromagnetic 5d moments in r²SCAN; another order or stacking of that metal may lie slightly lower), bcc Nb and O₂ molecules.", "Another structure of this formula, one built by analogy with a form of DyNbO₄, in space group I4_1/a, lies 3 meV per atom above the crystal, which counts as a tie, and has nearly the same volume.", "The relaxed crystal is itself among the listed phases, one from the Materials Project, and the Materials Project or the COD lists a sample in its space group.", "Formation energies here have false steps from one lanthanide to the next. In our tests against measurement, and relative to La₂O₃, the sesquioxides in plain r²SCAN are bound too weakly by 0.4 eV for each Pr, 0.25 for Nd and 0.1 for Sm, and too strongly for Tb to Tm. The steps are smaller in alloys. The energy above the hull mostly cancels these steps. These calculations overstate the lanthanides' contraction. In our r²SCAN tests against measured cells, insulators' volumes were typically 2% too large with Pr or Nd and 1 to 2% too small with Dy to Tm, against 0.5% too large with Y, La or Lu.", "No moments survive from a start with parallel spins.", "The band gap is indirect, from Γ to a point near k = (0.1, 0, 0.4). The least direct gap lies at a point near k = (0, 0.86, 0). Here k is in the reciprocal axes of the conventional cell."]}, "run_times": {"relaxation_and_ground_state": ["The learned potential PET-OMat, first guess at the structure, which DFT may not use (12 atoms): 10 s on 4 vCPUs (AMD EPYC).", "Our DFT code, r²SCAN single point, 2 runs (12 atoms): 12 s (75 k-points, spin-polarised) and 25 s (288 k-points) on 4 vCPUs (Intel Xeon).", "Our DFT code, r²SCAN relaxation (12 atoms, 75 k-points, 7 steps): 21 s on 4 vCPUs (Intel Xeon Platinum 8488C).", "Our DFT code, r²SCAN single point with band energies, 3 runs (12 atoms, 75 k-points): from 6 s (bands at 30 k-points) to 17 s (bands at 143 k-points) on 4 vCPUs, summing to 33 s.", "Together these used 6.7 vCPU-minutes."]}}